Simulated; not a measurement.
{"formula": "SrPt5As2", "space_group": "Immm", "property": "orbital make-up of the electronic states", "method": {"name": "r²SCAN, with Löwdin's projections of the states", "program": "our DFT code", "known_error": "In our tests on 61 crystals, our DFT code and VASP agreed within 0.05 eV on a centre and 1 point on a share nine times in ten, but another choice of orbitals often changes a share by 10 to 60% of itself, and typically moves a centre by 0.1 eV, or by 0.3 for an early metal's d and 0.7 for a metal's p."}, "notes": ["Our DFT code projects the states on free atoms' orbitals, made orthogonal by Löwdin's method, and our own script averages over energy, so counts and shares are approximate.", "A shell's centre is the mean energy of the middle 80% of its filled states, over all its element's atoms, and its marks are the means around their 10% and 90% points. Its count includes its share of the bonds, so a formally empty shell has one too.", "Energies are from the Fermi level, and states are counted down to −12 eV, or −17 for As 4s and As 4p. A shell may have gaps between its marks, so its centre is a mean and needn't be a level. Weight in a distant band can pull a mark far out, and the centre too.", "Densities of states are of both spins, and are converged to about 5%, except beside narrow peaks and in dips. Those at the Fermi level are averaged over about 0.1 eV, so beside a steep edge they take in its tail.", "The rest of the states lies in shells that aren't named, such as most elements' outer s, or in no orbital, as between the atoms. Most metals' empty p shells aren't projected on, so their neighbours' counts and shares take in part of that weight.", "The empty d shell of Sr is projected on for the shares, and not for the counts.", "The d shell of Sr is wide enough to take in part of the neighbours' states, so its weight at the Fermi level can be too high.", "These states are calculated without spin–orbit coupling, which would split Pt 5d."], "structure": {"cell": {"a": 4.171, "b": 7.137, "c": 9.736}, "sites": [["Sr", "2a", 0, 0, 0], ["Pt", "2d", 0.5, 0, 0.5], ["Pt", "8l", 0, 0.1976, 0.3549], ["As", "4j", 0.5, 0, 0.2502]], "relaxed_in": "r²SCAN", "starting_structure": "a calculated one from the Alexandria database"}, "values": {"filled_shells": {"Pt 5d": {"electrons_per_atom": 9.0, "centre_eV": -3.51, "lower_mark_eV": -5.9, "upper_mark_eV": -1.4}, "As 4s": {"electrons_per_atom": 1.6, "centre_eV": -12.54, "lower_mark_eV": -13.6, "upper_mark_eV": -4.6}, "As 4p": {"electrons_per_atom": 3.6, "centre_eV": -5.4, "lower_mark_eV": -7.6, "upper_mark_eV": -1.1}}, "states_at_the_fermi_level_per_eV_per_atom": 0.67, "mean_states_per_eV_per_atom_in_ranges_from_the_fermi_level": {"−1.5 to 0 eV": 0.5, "−0.3 to 0 eV": 0.58, "0 to 0.3 eV": 0.62, "0 to 1.5 eV": 0.43}, "shares_at_the_fermi_level_percent": {"Pt 5d": 61, "As 4p": 20, "Sr 4d": 5, "As 4s": 2, "the rest": 12}, "states_at_the_fermi_level_per_eV_per_atom_of_its_element": {"Sr 4d": 0.26, "Pt 5d": 0.66, "As 4s": 0.051, "As 4p": 0.55}}, "ground_state": {"method": "r²SCAN", "program": "our DFT code", "energy_above_hull_meV_per_atom": 118, "magnetic_order": "none"}, "notes_on_the_results": {"notes": ["Within 1.5 eV of the Fermi level the density of states, per eV and atom and averaged over about 0.1 eV, is highest (0.86) at the lower end of that range. Within 1.5 eV of the Fermi level it is lowest (0.26) at the upper end of that range."]}, "run_times": {"this_property": ["Our DFT code, r²SCAN single point with density of states, 2 runs (8 atoms, 10×10×10 k-mesh, 18×18×18 k-mesh for the density of states): 70 to 74 s each on 16 vCPUs (Intel Xeon).", "Of these, the runs added for the analysis of the shells (methods run: r²SCAN) used 20 vCPU-minutes.", "Of these, the runs added for the analysis of the Fermi level (methods run: r²SCAN) used 19 vCPU-minutes.", "A calculation may also rest on runs that weren't added for it."]}}